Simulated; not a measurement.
{"material": "amorphous Ge₂₉Se₄₆S₂₅", "nominal_atomic_percent": {"Ge": 29.0, "S": 25.0, "Se": 46.0}, "how_its_cells_were_made": "A learned potential (a NEP) cooled 6 melts of about 100 atoms (starting temperature 1200 K) at 0.7 K/ps, under 0.3 GPa, and another, PET-MAD, annealed them. VASP, in r²SCAN+rVV10 without spin, then relaxed each glass's atoms and volume at 0 K. The melts were cooled under a load, which was chosen to bring six trial glasses near their measured densities. So fast a quench leaves more disorder than a real glass has, and the composition may really crystallise or unmix.", "cell": "Number 2 of 6. One cell's values scatter about the glass's.", "atoms_in_the_cell": {"Ge": 29, "S": 25, "Se": 46}, "structure": {"method": "A learned potential's quench, last relaxed in r²SCAN+rVV10 by our DFT code.", "cubic_cell_side_angstrom": 14.476, "positions_angstrom": {"Ge": [[8.13, 8.53, 12.95], [1.15, 2.36, 4.32], [3.38, 14.34, 6.32], [10.35, 5.85, 0.38], [8.43, 3.6, 8.61], [2.33, 5.91, 0.77], [1.41, 9.68, 9.74], [13.14, 6.64, 14.25], [1.23, 9.62, 6.14], [3.87, 1.58, 8.69], [7.17, 0.4, 10.06], [7.95, 5.66, 2.72], [8.16, 8.13, 4.5], [8.29, 13.27, 13.27], [7.11, 13.44, 1.59], [7.12, 6.39, 10.26], [14.1, 12.2, 0.62], [11.76, 4.47, 9.09], [11.46, 13.44, 7.53], [0.44, 3.21, 9.69], [1.87, 10.35, 2.67], [12.35, 1.06, 9.47], [9.54, 10.55, 6.73], [12.89, 10.39, 7.95], [14.12, 6.62, 10.89], [1.56, 7.06, 3.86], [4.91, 11.99, 3.55], [4.86, 7.34, 13.3], [13.69, 1.11, 1.72]], "S": [[10.17, 4.51, 7.5], [1.83, 11.76, 0.97], [11.77, 5.08, 13.37], [4.6, 1.74, 6.56], [13.13, 12.2, 6.7], [0.02, 1.07, 10.09], [13.74, 8.71, 6.77], [13.66, 3.98, 8.01], [6.51, 9.28, 5.48], [14.35, 13.58, 13.3], [2.63, 8.01, 5.57], [7.11, 11.81, 3.12], [4.73, 10.11, 10.36], [10.77, 10.03, 8.53], [8.46, 0.57, 11.91], [12.08, 1.08, 7.23], [3.26, 6.11, 2.8], [5.85, 0.59, 2.48], [8.11, 5.92, 4.93], [9.49, 11.65, 12.23], [6.06, 9.12, 13.7], [1.52, 4.13, 5.66], [6.75, 6.47, 8.06], [6.84, 12.87, 9.14], [2.91, 14.07, 8.51]], "Se": [[11.54, 7.67, 1.25], [13.76, 10.6, 10.16], [13.12, 13.43, 2.41], [9.5, 12.9, 6.32], [4.04, 13.79, 2.23], [11.41, 13.42, 9.91], [5.62, 5.02, 14.26], [9.69, 4.23, 1.94], [2.43, 10.66, 7.86], [4.19, 9.87, 2.76], [4.91, 6.25, 11.21], [2.45, 2.75, 2.4], [6.11, 12.75, 14.02], [12.39, 1.89, 14.35], [1.48, 1.2, 0.91], [13.35, 2.45, 3.62], [9.78, 10.07, 13.76], [0.02, 5.53, 4.84], [8.38, 4.45, 10.83], [3.44, 4.14, 14.06], [2.81, 10.56, 11.47], [12.26, 14.27, 13.27], [7.86, 7.96, 2.15], [13.84, 8.23, 12.67], [6.33, 11.47, 10.84], [0.2, 4.46, 11.71], [2.66, 7.85, 13.91], [6.39, 4.33, 7.63], [4.74, 12.43, 5.89], [1.49, 7.31, 9.54], [0.37, 8.5, 2.4], [8.3, 8.4, 10.6], [8.46, 1.27, 8.27], [9.31, 13.89, 0.85], [5.96, 4.48, 2.12], [5.29, 1.72, 10.59], [1.02, 11.4, 4.59], [0.13, 5.09, 0.85], [7.41, 9.73, 7.44], [8.3, 6.27, 13.7], [2.73, 3.59, 9.28], [11.94, 6.67, 9.91], [1.29, 0.18, 5.22], [12.81, 10.38, 0.31], [11.25, 2.78, 10.68], [10.21, 9.26, 4.87]]}}, "density": {"method": "The volume that VASP's r²SCAN+rVV10 gave after the learned potential's quench.", "known_error": "It was about 4% under the measured density in 32 chalcogenide glasses and films.", "g_per_cm3": 3.58}, "thermal_conductivity": {"method": "Calculated by the harmonic theory of Allen and Feldman, in r²SCAN+rVV10 without spin, by our plane-wave PAW DFT code. That relaxed the cell's atoms again at its volume, to 0.003 eV/Å, and found its force constants by perturbation theory, at 300 eV and Γ. They were interpolated to 4×4×4 wavevectors, with the long-ranged forces of the Born charges. A mode's diffusivity sums its couplings to the others by the heat flux, and we gave that sum's delta function a Gaussian's standard deviation of 0.49 meV, which is four spacings of the lower half of the modes. The modes have Bose–Einstein statistics, and the structure is frozen at every temperature. Anharmonicity, the long free paths of sound waves, any electrons' heat and a film's interfaces are left out.", "known_error": "It usually reads low, and it failed its check on changes. For about 35 chalcogenide glasses and films at room temperature, it gave a median of about 0.75 of the measured value, and 0.6 to 1.15 for eight in ten. Most bulk selenides read about 0.7, as did Ge₂Sb₂Te₅, the best-measured film, while one laboratory's films and two Te-rich glasses mostly read high. It followed the changes among bulk Ge–Ga–Se glasses, but among like tellurides it did worse than assuming none. Other temperatures are unchecked, and many such glasses soften or crystallise below 600 K.", "at_300_k_w_per_m_k": 0.145, "along_x_y_and_z_at_300_k_w_per_m_k": [0.154, 0.155, 0.125], "by_temperature_w_per_m_k": {"100 K": 0.125, "150 K": 0.135, "200 K": 0.14, "250 K": 0.143, "300 K": 0.145, "400 K": 0.146, "500 K": 0.147, "600 K": 0.147}}, "dielectric_response": {"method": "Perturbation theory in r²SCAN+rVV10 by our DFT code, on one shifted k-point, with the ions' part from the harmonic modes at Γ. One soft mode can dominate that part in a cell.", "known_error": "These weren't checked against measurements, and defect levels in a quenched cell's gap can inflate them. In 99 chalcogenide cells the electronic constant was a median 6% above that of a method in VASP, and the static one 9%.", "electronic_dielectric_constant": 5.52, "static_dielectric_constant": 7.6, "mean_born_charges_e": {"Ge": 2.46, "S": -1.24, "Se": -0.88}}, "run_times": ["r²SCAN+rVV10 relaxation, perturbation theory with a field and Allen–Feldman sums in our DFT code (100 atoms): 554 s on 16 vCPUs (AMD EPYC)."]}